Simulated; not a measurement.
{"formula": "Ba2AuZrS5", "space_group": "Cmc2_1", "property": "Mössbauer parameters", "of": {"nucleus": "197Au"}, "method": {"name": "r²SCAN+rVV10", "program": "dft", "known_error": "Those of linear gold(I) were 11 to 38% too small, and those of square-planar gold(III) up to 1.9 mm/s off, most of all where the measured one is near zero."}, "notes": ["Spin–orbit coupling is left out, which can move the gradients at and beside Au. In our tests it moved some heavy elements' by next to nothing, and Bi's in Bi₂Se₃ by over half."], "structure": {"cell": {"a": 3.875, "b": 18.452, "c": 12.594}, "sites": [["Ba", "4a", 0, 0.1203, 0], ["Ba", "4a", 0, 0.1267, 0.3846], ["Au", "4a", 0, 0.4619, 0.2521], ["Zr", "4a", 0, 0.2113, 0.688], ["S", "4a", 0, 0.0665, 0.6487], ["S", "4a", 0, 0.2917, 0.0511], ["S", "4a", 0, 0.2971, 0.3272], ["S", "4a", 0, 0.3453, 0.6894], ["S", "4a", 0, 0.5011, 0.4284]], "relaxed_in": "r²SCAN+rVV10", "starting_structure": "a calculated one from the Alexandria database"}, "values": {"sites": {"Au": {"isomer_shift_mm_per_s": null, "quadrupole_splitting_mm_per_s": -3.08, "Vzz_1e21_V_per_m2": -27.4, "asymmetry": 0.6, "Vzz_axis": "towards a neighbouring S"}}}, "ground_state": {"method": "r²SCAN+rVV10", "program": "dft", "energy_above_hull_meV_per_atom": 86, "magnetic_order": "none"}, "notes_on_the_results": {"notes": ["The parameters are for atoms at rest. Velocities are for the γ ray of 77.3 keV. The splitting has the sign of eQVzz, for the ground level's tabulated quadrupole moment Q of +547 mb (Stone, IAEA, INDC(NDS)-0833, 2021).", "At Au the isomer shift comes out as +1.26 mm/s.", "By Löwdin's projections in the DFT code, Au's d orbitals hold 9.53 electrons, and dxy + dx²−y² − (dxz + dyz)/2 − dz² is +0.18, with z along the axis of Vzz. These counts move charge from anions to cations, so they compare only between sites with like neighbours, and to about 0.03 electron. A positive imbalance makes Vzz more positive, but uneven p orbitals, which aren't counted, often outweigh it.", "The isomer shift is against a source in Pt, from the density at the nucleus by a straight line that is fitted to the measured shifts of 12 sites. It misses those by nearly a fifth of their range, so the shift isn't given as a value."]}, "run_times": {"this_property": ["r²SCAN+rVV10 single point with electric field gradients (18 atoms, 540 k-points): 5.0 min on 4 vCPUs (Intel Xeon).", "r²SCAN+rVV10 single point with electric field gradients on a coarser k-mesh as a check (18 atoms, 240 k-points): 1.7 min on 4 vCPUs (Intel Xeon).", "r²SCAN+rVV10 single point (18 atoms, 240 k-points): 39 s on 16 vCPUs (AMD EPYC).", "Together these used 37 vCPU-minutes."]}}